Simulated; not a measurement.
{"formula": "P", "space_group": "R-3m", "property": "Seebeck coefficient against doping and temperature", "of": {"carriers": "holes"}, "method": {"name": "Boltzmann equation at a constant relaxation time, on r²SCAN's bands with spin–orbit coupling and without rVV10", "program": "The DFT code and BoltzTraP2 26.3.1", "known_error": "In our tests on six undoped semimetals at 300 K, it had the wrong sign in four, and missed the measured coefficients by 9 to 177 μV/K. In later tests with the DFT code on ScAs and WSi₂, whose bands overlap by over 1 eV, it had the right signs, and missed their small coefficients by up to 7 μV/K. Our only test on a doped crystal whose bands overlap by over 0.1 eV in r²SCAN was Cu₃SbSe₄, which is really a semiconductor, and there it missed measured coefficients by up to 340 μV/K."}, "notes": ["Each mass is that of one parabolic band with as many holes and the same conductivity or Seebeck coefficient. Those are of the holes alone, and count the undoped crystal's own among them.", "The values without an axis are for grains of all orientations side by side.", "While one sign of carrier conducts, the coefficient depends on how the relaxation time changes with energy, and not on its length. The second set of values has scattering in proportion to the density of states, which in doped crystals missed measurements by more, nearly always falling short, and sometimes had the wrong sign. Among undoped semimetals it had the measured sign in CoSi, NbP, NbAs, TaAs and ScAs, but on r²SCAN's bands not in Fe₂VAl.", "Doping only moves the Fermi level in the static crystal's bands, which is crude at 10²¹ per cm³. Phonon drag and polarons are left out, and whether the crystal can be so doped or so heated isn't calculated."], "caution": "Some of these results are doubtful; see the notes after them.", "values": {"seebeck_coefficient_microvolt_per_K": null}, "structure": {"cell": {"a": 3.461, "c": 9.131}, "sites": [["P", "6c", 0, 0, 0.2292]], "relaxed_in": "r²SCAN+rVV10", "starting_structure": "a calculated one from the Materials Project"}, "ground_state": {"method": "r²SCAN+rVV10", "program": "dft", "energy_above_hull_meV_per_atom": 59, "magnetic_order": "none"}, "notes_on_the_results": {"notes": ["The interpolation misses further points by about 42 meV, which is more than our check allows. So the figures are only a guide, and aren't counted as this crystal's values.", "The undoped crystal's own electrons and holes change the coefficient by 10 μV/K or more up to 10²⁰ per cm³ at 300 K, up to 10²¹ at 600 K and up to 10²¹ at 900 K, and the second set's often at heavier doping and lower temperature too. Those values, of which some even have their sign reversed, hang on the overlap, and on giving electrons and holes the same relaxation time. r²SCAN can close a real gap.", "The bands have an overlap of 1.15 eV, against an overlap of 1.14 eV without spin–orbit coupling. A narrow gap or an overlap can change much with the method, and these results with it.", "Within 0.3 eV of their top, the valence bands have maxima at a point near k = (0.14, 0, 0.62) (6 valleys). Here k is in the reciprocal axes of the conventional cell. Valleys with a barrier of under 15 meV between them count as one.", "BoltzTraP2 interpolated the bands from 672 k-points that symmetry leaves distinct, and misses further points in and around the overlap by about 42 meV.", "If the real crystal has a gap, even HSE06 may leave it too narrow or closed, since the structure was relaxed without one, which can move the bonds that set it.", "The undoped values hang on the overlap, and the coefficient above all on the assumption that electrons and holes have the same relaxation time. At 300, 600 and 900 K the two sets disagree even in its sign, so the bands alone don't settle it.", "The highest power factor is sought among the dopings of 10¹⁷ to 10²¹ per cm³ that give the coefficient the carriers' own sign, and leave the Fermi level within 0.5 eV of the overlap. At 300, 600 and 900 K it is still rising at one of those limits. At 300, 600 and 900 K its coefficient is under 100 μV/K in size, so the carriers' own conduction of heat would leave a poor thermoelectric.", "The remaining notes are on the crystal's structure and ground state.", "The crystal lies 59 meV per atom above another structure of this formula, in space group P2/c."]}, "run_times": {"this_property": ["r²SCAN single point, 2 runs (2 atoms): 4 s (320 k-points) and 8 s (19×19×19 k-mesh) on 4 vCPUs (AMD EPYC).", "r²SCAN single point with band energies (2 atoms, 11×11×11 k-mesh, bands at 686 k-points): 4 s on 4 vCPUs (AMD EPYC).", "r²SCAN+SOC single point with band energies, 3 runs (2 atoms, 12×12×12 k-mesh): from 7 s (bands at 295 k-points) to 9 s (bands at 146 k-points) on 4 vCPUs (AMD EPYC), summing to 23 s.", "BoltzTraP2, band interpolation and Boltzmann transport (2 atoms, 4 bands, 672 irreducible k-points): 17 s on 4 vCPUs (Intel Xeon).", "BoltzTraP2, band interpolation and search for valleys (2 atoms, 4 bands, 672 irreducible k-points): 12 s on 4 vCPUs (Intel Xeon).", "Together these used 4.5 vCPU-minutes."]}}